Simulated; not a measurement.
{"formula": "Ta3InC", "space_group": "Cmcm", "property": "relaxed structure and formation energy", "method": {"name": "r²SCAN", "program": "our DFT code", "known_error": "On alloys and other crystals with few anions or none in our tests, it missed measured formation enthalpies by 0.05 eV per atom and volumes by 1.5% on average. Its competing phases and elements may have used any of our builds. Put on one zero, their energies agreed within 0.13 meV per atom in nine of ten, but about one magnetic run in fifty ended in another state."}, "notes": ["The values with spin–orbit coupling rest on a further run, with no atom moved. All the others leave it out. In our tests on six compounds, our DFT code and VASP differed by 0.01 eV per atom on average in the coupling's effect on the formation energy.", "The hull is built from a list of measured and predicted phases of these elements, in the same method. Most of those were relaxed by a learned potential and then loosely by DFT, which in a few left the potential's cell as it was.", "In our tests the cohesive energies of 22 transition metals missed by 0.4 eV per atom on average, and a compound carries its elements' errors in proportion.", "The states at the Fermi level are averaged over about 0.1 eV.", "A label such as Ta1 counts that element's sites, in the structure's order.", "Our list of phases has no other structure of this formula, so none was compared."], "structure": {"cell": {"a": 3.059, "b": 11.402, "c": 9.198}, "sites": [["Ta", "4c", 0, 0.023, 0.25], ["Ta", "8f", 0, 0.3727, 0.0177], ["In", "4c", 0, 0.7519, 0.25], ["C", "4a", 0, 0, 0]], "relaxed_in": "r²SCAN", "before_relaxation": {"source": "a guess, made by putting other elements into a known structure and scaling its cell", "space_group": "Cmcm", "cell": {"a": 3.293, "b": 11.326, "c": 8.79}, "sites": [["Ta", "4c", 0, 0.0442, 0.25], ["Ta", "8f", 0, 0.3674, 0.0437], ["In", "4c", 0, 0.7443, 0.25], ["C", "4a", 0, 0, 0]]}}, "values": {"formation_energy_eV_per_atom": -0.306, "energy_above_hull_meV_per_atom": 115, "cohesive_energy_eV_per_atom": 7.08, "band_gap_eV": 0.0, "states_at_fermi_level_per_eV_per_atom": 0.4, "unenhanced_sommerfeld_coefficient_mJ_per_K2_per_mol_of_atoms": 0.94, "density_g_per_cm3": 13.87, "volume_Å3_per_atom": 16.04, "magnetic_order": "none", "formation_energy_with_spin_orbit_eV_per_atom": -0.323, "band_gap_with_spin_orbit_eV": 0.0, "states_at_fermi_level_with_spin_orbit_per_eV_per_atom": 0.33, "dimensions_of_bonding": 3, "is_polar": false, "nearest_neighbours_Å": {"Ta–C": 2.11, "Ta–In": 2.84}, "neighbours": {"Ta1": "2 C at 2.31 Å (167° apart), 3 In (2 at 3.03 and 1 at 3.09 Å) and 10 Ta (2 at 3.06, 4 at 3.13 and 4 at 3.14 Å)", "Ta2": "2 C at 2.11 Å (93° apart), 3 In (1 at 2.84 and 2 at 2.97 Å) and 9 Ta at 2.92 to 3.21 Å", "In": "9 Ta at 2.84 to 3.09 Å and 2 In at 3.06 Å", "C": "6 Ta (4 at 2.11 and 2 at 2.31 Å) [CTa₆ octahedron]"}, "lowest_mixture_of_other_formulas": [{"formula": "Ta2C", "space_group": "P-3m1", "share_of_atoms": 0.6, "formation_energy_eV_per_atom": -0.698, "structure_is_from": "the Materials Project"}, {"formula": "Ta", "space_group": "P-42_1m", "share_of_atoms": 0.2, "formation_energy_eV_per_atom": -0.01, "lies_below_the_elements_reference": true, "structure_is_from": "the Materials Project"}, {"formula": "In", "share_of_atoms": 0.2}], "energy_above_that_mixture_meV_per_atom": 115}, "notes_on_the_results": {"notes": ["DFT reaches this structure both by itself and after a learned potential has taken the relaxation's first steps. No distortion of lower symmetry was looked for, except any that an order of spins or orbitals brings, so the crystal may be unstable against one.", "The formation energy is relative to bcc Ta, tetragonal In and graphite.", "No lower state came from starting with parallel spins."]}, "run_times": {"relaxation_and_ground_state": ["The learned potential PET-MAD, first guess at the structure, which DFT may not use (10 atoms): 16 s on 4 vCPUs (Intel Xeon).", "Our DFT code, r²SCAN single point, 6 runs (10 atoms): from 11 s (81 k-points, spin-polarised) to 28 s (648 k-points) on 4 vCPUs (AMD EPYC), summing to 98 s.", "Our DFT code, r²SCAN relaxation, 2 runs (10 atoms, 6 steps): 11 s (288 k-points) and 14 s (648 k-points) on 16 vCPUs (AMD EPYC).", "Our DFT code, r²SCAN relaxation, 2 runs (10 atoms): 14 s (120 k-points, 6 steps) and 17 s (96 k-points, 8 steps) on 4 vCPUs.", "Our DFT code, r²SCAN single point with band energies (10 atoms, 324 k-points, bands at 274 k-points): 13 s on 16 vCPUs (AMD EPYC).", "Our DFT code, r²SCAN single point with density of states (10 atoms, 144 k-points, 1,152-point k-mesh for the density of states): 9 s on 16 vCPUs (AMD EPYC).", "Our DFT code, r²SCAN+SOC single point with density of states (10 atoms, 144 k-points, 1,152-point k-mesh for the density of states): 25 s on 16 vCPUs (AMD EPYC).", "Together these used 29 vCPU-minutes."]}}